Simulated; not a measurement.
{"formula": "FePd9Sn2", "space_group": "P4/mmm", "property": "Bader charges", "method": {"name": "r²SCAN, with Bader's analysis of the density", "program": "our DFT code", "known_error": "In our tests on over 100 crystals, our DFT code's and VASP's mean charges of an element differed by 0.01 e in the median, and by about 0.3 e at most, in perchlorates, where our DFT code's match a calculation with all the electrons."}, "notes": ["Sites are numbered by element in the order of the structure's list, and are given only where an element's atoms differ by 0.05 e or more.", "A Bader charge is not an oxidation state: in a salt it's usually smaller, and in an alloy it also counts how the atoms share the space.", "Our own script averages the atoms' charges, and gives any maximum of the density on a bond between two like atoms of a non-metal or metalloid to those atoms.", "Electrons between the atoms, as in an electride, count as an atom's unless the density has a maximum there.", "The values leave out spin–orbit coupling.", "The remaining notes are on the crystal's structure and ground state.", "r²SCAN puts the magnetic metals Cr, Fe and Co too low in energy beside many of their compounds, so one that has been made can seem unstable, most of all where that element is among its competing phases.", "r²SCAN can give a metal moments that are too large, or that the real one lacks, and can choose the wrong order."], "structure": {"cell": {"a": 3.969, "c": 11.799}, "sites": [["Fe", "1a", 0, 0, 0], ["Pd", "1c", 0.5, 0.5, 0], ["Pd", "2e", 0, 0.5, 0.5], ["Pd", "2h", 0.5, 0.5, 0.3299], ["Pd", "4i", 0, 0.5, 0.1575], ["Sn", "2g", 0, 0, 0.3281]], "relaxed_in": "r²SCAN", "starting_structure": "a calculated one from the Alexandria database"}, "values": {"mean_charges_e": {"Fe": 0.86, "Pd": -0.29, "Sn": 0.87}, "charges_of_unlike_sites_e": {"Pd1": -0.25, "Pd2": -0.28, "Pd3": -0.3, "Pd4": -0.3}, "mean_basin_volumes_Å3": {"Fe": 11.0, "Pd": 16.0, "Sn": 15.4}}, "ground_state": {"method": "r²SCAN", "program": "our DFT code", "energy_above_hull_meV_per_atom": 17, "magnetic_order": "ferromagnetic"}, "run_times": {"this_property": ["Our DFT code, r²SCAN single point with Bader charges (12 atoms, 648 k-points, spin-polarised): 47 s on 16 vCPUs (AMD EPYC)."]}}